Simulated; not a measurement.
{"formula": "PdAu7", "space_group": "Fm-3m", "property": "relaxed structure and formation energy", "method": {"name": "r²SCAN", "program": "dft", "known_error": "On alloys and other crystals with few anions or none in our tests, it missed measured formation enthalpies by 0.05 eV per atom and volumes by 1.5% on average. Its competing phases and elements may have used any of our builds. Put on one zero, their energies agreed within 0.13 meV per atom in nine of ten, but about one magnetic run in fifty ended in another state."}, "notes": ["A learned potential took the relaxation's first steps, and DFT finished it. No distortion of lower symmetry was looked for, except any that an order of spins or orbitals brings, so the crystal may be unstable against one.", "The values with spin–orbit coupling rest on a further run, with no atom moved. All the others leave it out.", "The hull is built from a list of measured and predicted phases of these elements, in the same method. Most of those were relaxed by a learned potential and then loosely by DFT, which in a few left the potential's cell as it was.", "In our tests the cohesive energies of 22 transition metals missed by 0.4 eV per atom on average, and a compound carries its elements' errors in proportion.", "The states at the Fermi level are averaged over about 0.1 eV.", "A label such as Au1 counts that element's sites, in the structure's order.", "The formation energy is relative to fcc Pd (ferromagnetic in r²SCAN, unlike the real metal; the moments lower that metal by about 10 meV per Pd atom) and fcc Au.", "Our list of phases has no other structure of this formula, so none was compared."], "structure": {"cell": {"a": 8.191}, "sites": [["Pd", "4a", 0, 0, 0], ["Au", "4b", 0.5, 0.5, 0.5], ["Au", "24d", 0, 0.25, 0.25]], "relaxed_in": "r²SCAN", "before_relaxation": {"source": "a calculated one from the Alexandria database", "space_group": "Fm-3m", "cell": {"a": 8.27}, "sites": [["Pd", "4a", 0, 0, 0], ["Au", "4b", 0.5, 0.5, 0.5], ["Au", "24d", 0, 0.25, 0.25]]}}, "values": {"formation_energy_eV_per_atom": -0.046, "energy_above_hull_meV_per_atom": 3, "cohesive_energy_eV_per_atom": 3.55, "band_gap_eV": 0.0, "states_at_fermi_level_per_eV_per_atom": 0.28, "unenhanced_sommerfeld_coefficient_mJ_per_K2_per_mol_of_atoms": 0.66, "density_g_per_cm3": 17.95, "volume_Å3_per_atom": 17.17, "magnetic_order": "none", "formation_energy_with_spin_orbit_eV_per_atom": -0.05, "band_gap_with_spin_orbit_eV": 0.0, "states_at_fermi_level_with_spin_orbit_per_eV_per_atom": 0.3, "dimensions_of_bonding": 3, "is_polar": false, "nearest_neighbours_Å": {"Au–Au": 2.9, "Pd–Au": 2.9}, "neighbours": {"Pd": "12 Au at 2.90 Å [cuboctahedron]", "Au1": "12 Au at 2.90 Å [cuboctahedron]", "Au2": "2 Pd at 2.90 Å and 10 Au at 2.90 Å [cuboctahedron]"}, "lowest_mixture_of_other_formulas": [{"formula": "PdAu8", "space_group": "I4/mmm", "share_of_atoms": 0.75, "formation_energy_eV_per_atom": -0.044, "structure_is_from": "OQMD"}, {"formula": "PdAu5", "space_group": "Cmmm", "share_of_atoms": 0.25, "formation_energy_eV_per_atom": -0.064, "structure_is_from": "Alexandria"}], "energy_above_that_mixture_meV_per_atom": 3}, "notes_on_the_results": {"notes": ["The relaxed crystal is itself among the listed phases, one from Alexandria.", "No lower state came from starting with parallel or opposed spins."]}, "run_times": {"relaxation_and_ground_state": ["The learned potential PET-MAD, first guess at the structure, which DFT may not use (8 atoms): 13 s on 4 vCPUs (Intel Xeon).", "r²SCAN single point, 8 runs: from 4 s (8 atoms, 4×4×4 k-mesh, spin-polarised) to 16 s (16 atoms, 108 k-points, spin-polarised, light settings) on 4 vCPUs, summing to 65 s.", "r²SCAN relaxation (8 atoms, 7×7×7 k-mesh, 6 steps): 7 s on 4 vCPUs (Intel Xeon 6975P-C).", "r²SCAN single point with band energies (8 atoms, 7×7×7 k-mesh, bands at 72 k-points): 16 s on 4 vCPUs (Intel Xeon 6975P-C).", "r²SCAN single point with density of states (8 atoms, 5×5×5 k-mesh, 10×10×10 k-mesh for the density of states): 5 s on 4 vCPUs (AMD EPYC 9R45).", "r²SCAN+SOC single point with density of states (8 atoms, 5×5×5 k-mesh, 10×10×10 k-mesh for the density of states): 17 s on 4 vCPUs (Intel Xeon 6975P-C).", "Together these used 8.2 vCPU-minutes."]}}